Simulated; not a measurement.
{"formula": "CaCoNb2N4", "space_group": "Cmcm", "property": "Bader charges", "method": {"name": "r²SCAN, with Bader's analysis of the density", "program": "our DFT code", "known_error": "In our tests on over 100 crystals, our DFT code's and VASP's mean charges of an element differed by 0.01 e in the median, and by about 0.3 e at most, in perchlorates, where our DFT code's match a calculation with all the electrons."}, "notes": ["Sites are numbered by element in the order of the structure's list, and are given only where an element's atoms differ by 0.05 e or more.", "A Bader charge is not an oxidation state: in a salt it's usually smaller, and in an alloy it also counts how the atoms share the space.", "Our own script averages the atoms' charges, and gives any maximum of the density on a bond between two like atoms of a non-metal or metalloid to those atoms.", "Electrons between the atoms, as in an electride, count as an atom's unless the density has a maximum there.", "The remaining notes are on the crystal's structure and ground state.", "r²SCAN can give a metal moments that are too large, or that the real one lacks, and can choose the wrong order.", "r²SCAN puts the magnetic metals Cr, Fe and Co too low in energy beside many of their compounds, so this crystal's energy above the hull may be too high."], "caution": "The crystal's structure or ground state is in some doubt; see the notes after the results.", "values": {"mean_charges_e": {"Ca": 1.48, "Co": 0.72, "Nb": 2.16, "N": -1.63}, "charges_of_unlike_sites_e": {"N1": -1.69, "N2": -1.57, "N3": -1.63}, "mean_basin_volumes_Å3": {"Ca": 11.0, "Co": 9.1, "Nb": 10.5, "N": 12.1}}, "structure": {"cell": {"a": 3.127, "b": 10.634, "c": 10.786}, "sites": [["Ca", "4c", 0, 0.1071, 0.25], ["Co", "4c", 0, 0.8396, 0.25], ["Nb", "8f", 0, 0.3691, 0.0521], ["N", "4a", 0, 0, 0], ["N", "4c", 0, 0.4408, 0.25], ["N", "8f", 0, 0.2713, 0.6093]], "relaxed_in": "r²SCAN", "starting_structure": "a calculated one from the Alexandria database"}, "ground_state": {"method": "r²SCAN", "program": "our DFT code", "energy_above_hull_meV_per_atom": 46, "magnetic_order": "antiferromagnetic"}, "notes_on_the_results": {"notes": ["The remaining notes are on the crystal's structure and ground state.", "The ground state's bands, in r²SCAN, touch or overlap only slightly, and that functional can close a real gap."]}, "run_times": {"this_property": ["Our DFT code, r²SCAN single point with Bader charges (16 atoms, 576 k-points, spin-polarised): 99 s on 16 vCPUs (AMD EPYC)."]}}